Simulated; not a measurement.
{"formula": "Cu2CdSnTeSe3", "space_group": "Cm", "property": "point defect", "of": {"defect": "In on Cd's site"}, "method": {"name": "HSE06 supercell at one k-point, with the atoms held where r²SCAN+rVV10 left them after a search in PBEsol, and corrected for its size", "program": "VASP 6.6.1, with our DFT code for the band gap and the permittivities, and pydefect 0.10.1 for the correction", "known_error": "Twenty donors' levels were 0.13 eV from measured ones on average, but the eight deeper than 0.1 eV were 0.3 off and the worst 1.2; those tests had no host whose gap r²SCAN closes."}, "notes": ["Charges from +1 to −1 were calculated, in a supercell of 48 atoms whose images lie 11.0 Å apart. There, at one mean-value k-point, away from Γ, VASP relaxed ten defect structures with PBEsol, and then, with r²SCAN+rVV10, the best at each charge that the defect held. A relaxation stops, often at its first step in the second functional, once it is predicted to gain under 4 meV more in the first or 8 meV in the second, and that gain is counted. One that runs out of steps may have up to 50 meV left. The size correction (after Kumagai and Oba) uses a static permittivity of 13.0 to 13.8 by axis, from our DFT code's perturbation theory with r²SCAN. That functional gives this crystal next to no gap, so the permittivity is a rough one, from a coarse k-mesh that avoids the points of high symmetry.", "A shallow level's depth isn't the hybrid's own, since the model takes its mass and permittivity from the study in r²SCAN.", "The remaining notes are on the crystal's structure and ground state.", "r²SCAN+rVV10 puts Cu's and Ag's filled d levels too high, so such a compound's gap is typically 0.6 to 1.1 eV too narrow, and can close."], "caution": "Some of these results are doubtful; see the notes after them.", "values": {"host_band_gap_eV": 0.6, "stable_charges": [1, 0], "transition_levels": [{"charges": "+1/0", "above_valence_band_eV": 0.6, "below_conduction_band_eV": 0.0, "kind": "shallow donor"}]}, "structure": {"cell": {"a": 8.385, "b": 8.365, "c": 7.141, "beta": 125.45}, "sites": [["Cu", "4b", 0, 0.237, 0], ["Cd", "2a", 0.4948, 0, 0.4763], ["Sn", "2a", 0.98, 0, 0.4839], ["Te", "2a", 0.383, 0, 0.777], ["Se", "2a", 0.8825, 0, 0.7668], ["Se", "4b", 0.352, 0.257, 0.2074]], "relaxed_in": "r²SCAN+rVV10", "starting_structure": "a calculated one from the Open Quantum Materials Database"}, "ground_state": {"method": "r²SCAN+rVV10", "program": "our DFT code", "energy_above_hull_meV_per_atom": 21, "magnetic_order": "none"}, "repeats": [{"of": "the study of a defect in HSE06", "report": ["Our DFT code repeated one HSE06 run for each charge that counts, on the structure that was picked from VASP's runs, with its own PAW files. Counting from the valence-band top, it has (+1/0) shallow, under 0.01 eV from the conduction-band bottom by a hydrogen-like model (shallow, under 0.01 eV from the conduction-band bottom by a hydrogen-like model). VASP's values are in brackets. Any hydrogen-like estimate comes from our DFT code's own mass. The gap, the step from the supercell's k-point to the true valence-band top and the permittivity weren't repeated. Our DFT code's orbitals weren't examined, so VASP's runs decide which states count. A shallow level is a hydrogen-like estimate, and the search for a deeper state wasn't repeated.", "VASP finds no acceptor level, and the states that our DFT code repeated give none."], "run_times": {"this_calculation": ["Our DFT code, HSE06 single point, 3 runs (48 atoms, 1 k-point): from 76 s (charged cell) to 2.9 min (spin-polarised) on 16 vCPUs (AMD EPYC), summing to 5.5 min.", "pydefect, finite-size charge corrections: 2 s on 4 vCPUs (AMD EPYC).", "Our DFT code, r²SCAN+rVV10 single point with band energies (8 atoms, 100 k-points, bands at 26 k-points): 22 s on 4 vCPUs (AMD EPYC).", "Together these used 89 vCPU-minutes."]}}], "notes_on_the_results": {"notes": ["VASP then ran HSE06 on two of the defect's structures and on the perfect cell, with the atoms held. Those are the states that were stable in r²SCAN or might become so, and the hybrid hasn't tested any other charge. The valence-band top is the perfect cell's highest level, moved by r²SCAN's step from its k-point to the true top, and the gap of 0.6 eV is HSE06's by our DFT code. Spin–orbit coupling is left out, and may narrow that gap by up to a few tenths of an eV.", "As the Fermi level rises through the gap, the defect's charge goes from +1 to 0. (+1/0) is shallow: no deeper state of its electron was found, and a hydrogen-like model with a calculated band mass of 0.079 free-electron masses binds it by under 0.01 eV. No negative state was found to be stable in the gap.", "Counting from the valence-band top, the study from r²SCAN+rVV10's energies, in the same gap, has (+1/0) shallow, under 0.01 eV from the conduction-band bottom by a hydrogen-like model.", "At a charge of +1, it has 3 Se at 2.63 Å and 1 Te at 2.77 Å, where Cd had 3 Se at 2.66 Å and 1 Te at 2.80 Å.", "At a charge of −1 the extra electrons spread widely from each of the search's usual starting structures that settled in PBEsol, whose conduction band lies too low. So four distorted starting structures were relaxed again at a k-point where that band lies 0.21 eV higher. The lowest structure that kept those electrons localised gave no such state back at the usual k-point, with its atoms held. A DX centre isn't ruled out.", "With so narrow a gap in r²SCAN the bands are far from parabolic, so the band mass is rough, and so is a shallow level's depth. Only the nearest neighbours are listed, so longer bonds may be left out.", "In r²SCAN+rVV10 the crystal's bands meet or nearly do, so its step to the valence-band top is rough."]}, "run_times": {"this_property": ["Our DFT code, r²SCAN single point (8 atoms, 48 k-points): 13 s on 4 vCPUs (AMD EPYC).", "Our DFT code, r²SCAN single point (8 atoms, 420 k-points): 29 s on 16 vCPUs (AMD EPYC).", "Our DFT code, r²SCAN single point with band energies (8 atoms, 245 k-points, bands at 334 k-points): 28 s on 16 vCPUs (AMD EPYC).", "Our DFT code, r²SCAN single point with band energies, 3 runs (8 atoms): from 28 s (100 k-points, bands at 4 k-points) to 79 s (245 k-points, bands at 5 k-points) on 4 vCPUs, summing to 2.7 min.", "Our DFT code, HSE06 single point with band energies, 2 runs (8 atoms, 75 k-points): 2.2 min (bands at 3 k-points) and 2.6 min (bands at 5 k-points) on 16 vCPUs (AMD EPYC).", "Our DFT code, HSE06 single point (8 atoms, 75 k-points): 1.7 min on 16 vCPUs (AMD EPYC).", "Our DFT code, r²SCAN DFPT permittivity and Born charges with their ground state (8 atoms, 45 k-points): 8.8 min on 4 vCPUs (Intel Xeon 6975P-C).", "Our DFT code, r²SCAN DFPT Γ-point phonons with their ground state (8 atoms, 45 k-points): 36 min on 4 vCPUs (AMD EPYC 9R45).", "pydefect, finite-size charge corrections, 11 runs: 2 to 3 s each on 4 vCPUs (AMD EPYC), summing to 26 s.", "Its runs, timed or not, include those on the perfect crystal, and the semilocal search for the defect's structures."]}}